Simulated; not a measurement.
{"formula": "Ti4Nb3", "space_group": "P2_1/m", "property": "Bader charges", "method": {"name": "r²SCAN, with Bader's analysis of the density", "program": "our DFT code", "known_error": "In our tests on over 100 crystals, our DFT code's and VASP's mean charges of an element differed by 0.01 e in the median, and by about 0.3 e at most, in perchlorates, where our DFT code's match a calculation with all the electrons."}, "notes": ["Sites are numbered by element in the order of the structure's list, and are given only where an element's atoms differ by 0.05 e or more.", "A Bader charge is not an oxidation state: in a salt it's usually smaller, and in an alloy it also counts how the atoms share the space.", "Our own script averages the atoms' charges, and gives any maximum of the density on a bond between two like atoms of a non-metal or metalloid to those atoms.", "Electrons between the atoms, as in an electride, count as an atom's unless the density has a maximum there.", "The remaining notes are on the crystal's structure and ground state.", "r²SCAN can give a metal moments that are too large, or that the real one lacks, and can choose the wrong order."], "caution": "The crystal's structure or ground state is in some doubt; see the notes after the results.", "structure": {"cell": {"a": 7.349, "b": 4.477, "c": 8.149, "beta": 112.81}, "sites": [["Ti", "2e", 0.0835, 0.25, 0.1059], ["Ti", "2e", 0.2203, 0.25, 0.8196], ["Ti", "2e", 0.654, 0.25, 0.9584], ["Ti", "2e", 0.9386, 0.25, 0.3885], ["Nb", "2e", 0.3572, 0.25, 0.5381], ["Nb", "2e", 0.5067, 0.25, 0.254], ["Nb", "2e", 0.7946, 0.25, 0.6729]], "relaxed_in": "r²SCAN", "starting_structure": "a calculated one from the Open Quantum Materials Database"}, "values": {"mean_charges_e": {"Ti": 0.51, "Nb": -0.68}, "charges_of_unlike_sites_e": {"Ti1": 0.51, "Ti2": 0.44, "Ti3": 0.49, "Ti4": 0.61, "Nb1": -0.44, "Nb2": -0.78, "Nb3": -0.83}, "mean_basin_volumes_Å3": {"Ti": 14.5, "Nb": 21.8}}, "ground_state": {"method": "r²SCAN", "program": "our DFT code", "energy_above_hull_meV_per_atom": 53, "magnetic_order": "antiferromagnetic", "kind_of_order_is_decided_in_this_method": false}, "notes_on_the_results": {"notes": ["The remaining notes are on the crystal's structure and ground state.", "The magnetic order is undecided, since the lowest states are too close to rank with confidence."]}, "run_times": {"this_property": ["Our DFT code, r²SCAN single point with Bader charges (28 atoms, 192 k-points, spin-polarised): 2.9 min on 16 vCPUs (AMD EPYC)."]}}